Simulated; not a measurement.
{"title": "Selective deposition: a molecule's loss from a full layer of Hhfac [hexafluoroacetylacetone (enol)] on bare Ru(0001), by H₂ [hydrogen]", "notation": "A star marks what is bound to the surface. Where an atom or a bond is called the face's, it may be the layer's.", "scope": "Only a few sorts of loss were searched, and “the by-product” is whatever leaves the layer. The co-reactant has to react within the layer. Any that splits elsewhere on the metal and diffuses in is left out. No other isomer of what leaves was searched.", "series": [{"series": "Selective deposition: a molecule's loss from a layer of Hhfac [hexafluoroacetylacetone (enol)] on each surface, by H₂ [hydrogen]", "what_changes": "the surface"}, {"series": "Selective deposition: a molecule's loss from a layer of each inhibitor on bare Ru(0001), by H₂ [hydrogen]", "what_changes": "the inhibitor"}, {"series": "Selective deposition: a molecule's loss from a layer of Hhfac [hexafluoroacetylacetone (enol)] on bare Ru(0001), by each co-reactant", "what_changes": "the co-reactant"}], "method": {"slab": "The slab was cut from the bulk crystal, with 4 atomic layers. The lowest 2 are held at the bulk's places. Its pattern was then repeated in a wider cell. It carries a layer of C₅HO₂F₆ from Hhfac, held by C–Ru and O–Ru bonds (Hhfac → C₅HO₂F₆* + ½ H₂), with 4 in the cell, or 2.5 per nm². Learned potentials proposed that packing, and it's full by our own criterion. For each sort of loss up to three molecules were tried, from the half that the potential finds better held (or the nearest pairs, for a disulfide), and the easiest is given. A weaker one may go sooner, and the last ones later. For this record DFT relaxed all but the 50 held atoms of the slab's 156 (Ru₁₀₀C₂₀H₄O₈F₂₄), in a periodic cell of 13.49 by 13.49 Å at 120° (1.57 nm²) that is 27.5 Å high.", "dft": "Plane-wave PAW DFT, with a cutoff of 570 eV (around which the plane waves fade out), a 2×2 mesh of k-points shifted from Γ by 0.5 and 0.5 of a step, Gaussian smearing of 0.2 eV and a dipole correction. Each gas is one molecule in a box, at the same cutoff. Structures were converged on r²SCAN+rVV10's own forces, to 0.03 eV/Å unless a doubt says otherwise, by our optimiser, in which a learned potential only chooses the next point. Each energy is then a single point with a search for lower electronic states, magnetic ones included. The values in optB88-vdW, rev-vdW-DF2 and RPBE are such single points on r²SCAN+rVV10's structures, and not those methods' own minima or saddles. RPBE has no dispersion term, so can put a state that dispersion binds, as it does a large adsorbed molecule, far too high.", "search_for_poses": "The bound state is the lowest unreacted one that the searches for reactions met, so only places near the reacting sites were tried.", "search_for_reactions": "The sorts of reaction were chosen by rule, from the molecule's groups and the face's sites. Each was searched with the potential PET-MAD (PET-MAD-S 1.6, learned from r²SCAN without spin), with D3(BJ) added, from many docked starts at a few sites of each kind, by climbing from half-made bonds and by driving them. DFT followed the likeliest paths of the likeliest sorts, going by their tops and by how firmly their products are held. A product is its own path's, and a lower one may lie at another site. A saddle has a negative curvature in DFT, and was followed down on both sides. No barrier was searched for between the gas, the bound state and a path's own start. A lower path, or another reaction altogether, may exist.", "warnings": "The optimiser's points go through the program's interface for dynamics, which can warn of a trajectory's energy whenever the search jumps to an unrelated structure. A real change of electronic state at a given structure shows against its single point, and is then listed as a doubt.", "states": "All of these are r²SCAN+rVV10's, unless a key names another method. An atom's number is its place in the cell, and a bonded neighbour is any atom within about 1.3 times the sum of the covalent radii, which at a saddle can be a mere contact. Energies count from the surface before the step, with any arriving gas far away. An imaginary wavenumber is from DFT's curvature along a direction that the optimiser's model gave, so its size is a lower limit. Where a molecule has no bound empty level, its LUMO is a state of its box. A d band's centre is taken from 10 eV below the Fermi level to 5 eV above. The dipole is the whole cell's, and is positive where its positive end is on top. Lists of vibrations hold the other atoms still, and so can give a smaller imaginary one. Positions are those of the molecule and the atoms that hold it, with the vacuum along +z."}, "known_errors": ["This method's transition states missed our check against measurements: r²SCAN+rVV10 put 18 of 19, mostly of small molecules on silicon and metals, lower against the gas than experiments do, and was off by 0.38 eV on average (76% of their mean size, or 3.7 decades in a rate at 250 °C), and rev-vdW-DF2 by 0.30 eV (59%). A second check judged r²SCAN+rVV10's mean errors by pass marks that we fixed beforehand. Its measurements are mostly of small molecules, and its desorptions mostly of weakly bound ones, near 200 K. The 55 free-energy barriers to desorption from metals were 22% off, mostly too high, which passes, but is no better than guessing one value for all (rev-vdW-DF2 was 30% off, mostly too low, and misses). Without Au and Ag r²SCAN+rVV10's error is 32%, which would miss. The 31 on bare oxides and graphite were 18% off, which passes (rev-vdW-DF2 was 29% off, and misses). The 20 prefactors of desorption were 1.5 decades off, mostly too high, which only just passes, but is no better than guessing one value for all. The 16 free-energy barriers to a first reaction on metals were 26% off, mostly too low, which misses (rev-vdW-DF2 was 26% off, mostly too low, and misses). The 14 free-energy barriers to a layer's decomposition on metals were 51% off, mostly too high, which misses, and is no better than guessing one value for all (rev-vdW-DF2 was 50% off, and misses). The worst was four times too high, in a perfect layer that left its fragments no free site, and 3 more layers gave no value. The 10 chances that a precursor reacts at a collision were 4.2 decades off, too high in 8, which misses, and is no better than guessing one value for all (rev-vdW-DF2 was 4.0 decades off, too high in 8, and misses). About half of those references are our estimates from the dose that saturates a face, whereas the calculation is for its best site. The 12 chances that H₂ or CH₄ reacts at a collision with a metal were 1.6 decades off, too high in 12, which passes (rev-vdW-DF2 was 1.0 decades off, too high in 10, and passes). The 43 full layers' densities were 27% off, which misses. On metals the outcome was right for 42 of 43 molecules that react on heating, and 18 of 27 that leave whole, which misses. Another 5 of its slowest cases hadn't ended. No rate was checked for a precursor of Mo, Ru or Hf, on a native oxide, or for any precursor on a layer.", "Outside the rates, energies are electronic ones, extrapolated to no smearing, with no zero-point, thermal or entropy terms and no spin–orbit coupling. They hold for this slab and coverage, and the slab's size wasn't varied for this case.", "The layer is one small, perfect patch, and its neighbours' rearranging adds noise to every energy. A molecule beside a gap, a step or an earlier loss may go much sooner. One that has made further bonds to the face or to its neighbours, which this layer leaves out, may go much later.", "These are calculated steps on ideal slabs, and no forecast of whether or where a film grows, even where the methods agree. A rule that we built on such steps called 22 of 50 published cases of selective deposition rightly (44%), where always saying “no selectivity” gets 25."], "doubts": ["Some of these results are doubtful; see the notes after them."], "binding": {"value": {"quantity": "adsorption energy, which is negative where it binds. With its sign turned it's the barrier to desorption, if none lies in the way of adsorption"}, "held_by": "2 bonds between its H and the face's Ru", "shortest_distances_Å": {"its H to the face's Ru": 1.72}, "its_most_stretched_bond": "H–H, by 22%", "states": {"the surface alone": {"bonded_neighbours_Å": {"Ru95": "9 Ru at 2.55 to 2.74"}, "bader_charges_e": {"Ru95": 0.09}, "work_function_eV": 5.46, "d_band_centres_from_the_fermi_level_eV": {"Ru95": -1.72}, "dipole_e_Å": -0.32}, "the free molecule": {"bonded_neighbours_Å": {"H157": "H158 0.74", "H158": "H157 0.74"}, "bader_charges_e": {"H157": 0.0, "H158": 0.0}, "homo_lumo_gap_eV": {"r²SCAN+rVV10": 10.91}}, "the bound molecule": {"bonded_neighbours_Å": {"Ru95": "H157 1.72, H158 1.72, 9 Ru at 2.57 to 2.76", "H157": "H158 0.90, Ru95 1.72", "H158": "H157 0.90, Ru95 1.72"}, "bader_charges_e": {"Ru95": 0.03, "H157": -0.01, "H158": -0.01, "sum over the atoms from the gas": -0.03}, "work_function_eV": 5.47, "dipole_e_Å": -0.33}}, "vibrations": {"method": "r²SCAN+rVV10, harmonic, with imaginary wavenumbers written as negative", "moving_atoms": "H2", "zero_point_energy_less_the_reactants_eV": 0.11, "wavenumbers_per_cm": [2468, 1795, 984, 404, 379, 226]}, "positions_Å": "Ru95 -2.67 7.79 12.30; H157 -2.42 7.82 14.00; H158 -3.11 8.37 13.87"}, "reactions": [{"sort": "the group's replacement by the co-reactant", "equation": "C₅HF₆O₂* + H₂ → Hhfac + H* (path 1 of 2)", "reacting_bonds": {"where_the_path's_search_began": "at a Ru atom bonded to one O and nine Ru, for the first molecule that was tried", "bonds_to_form": ["H158–O119"], "bonds_to_break": ["H157–H158"], "pairs_that_the_search_drew_together": ["H157–Ru93"], "bonds_free_to_break_or_stay": ["O115–Ru85", "O115–Ru90", "C116–Ru89", "C117–Ru94", "C118–Ru94", "O119–Ru93", "F123–Ru98"]}, "outcome": "One saddle was found on the path.", "values": [{"quantity": "barrier, from the bound molecule to the highest saddle"}, {"quantity": "energy of the highest saddle, from the reactants apart", "eV": {"rev-vdW-DF2": 0.19, "RPBE": 0.27}}, {"quantity": "reaction energy with all the products on the surface, from the reactants apart", "eV": {"optB88-vdW": -0.14, "RPBE": -0.14}}, {"quantity": "reaction energy with the by-product in the gas, from the reactants apart", "eV": {"r²SCAN+rVV10": 1.68, "optB88-vdW": 1.28, "rev-vdW-DF2": 1.01, "RPBE": -1.97}, "agreement": "The slab's 3 methods with dispersion agree on the sign, and span 0.67 eV, or 40% of r²SCAN+rVV10's value. RPBE, without dispersion, has the opposite sign to r²SCAN+rVV10."}, {"quantity": "desorption energy of the by-product, which includes the surface's relaxation afterwards, with no barrier searched for"}], "states": [{"state": "the path's start", "is": "a minimum", "energy_eV": -0.25, "lengths_Å": {"H158–O119": 2.51, "H157–H158": 0.89, "H157–Ru93": 3.21, "O115–Ru85": 2.18, "O115–Ru90": 2.16, "C116–Ru89": 2.11, "C117–Ru94": 2.24, "C118–Ru94": 2.27, "O119–Ru93": 2.0, "F123–Ru98": 2.47}, "bonded_neighbours_Å": {"Ru85": "O115 2.18, 9 Ru at 2.58 to 2.74", "Ru89": "C116 2.11, 9 Ru at 2.53 to 2.72", "Ru90": "O115 2.16, 9 Ru at 2.54 to 2.74", "Ru93": "O119 2.00, 9 Ru at 2.55 to 2.71", "Ru94": "C117 2.24, C118 2.27, 9 Ru at 2.68 to 2.73", "Ru98": "9 Ru at 2.54 to 2.74", "O115": "C116 1.41, Ru90 2.16, Ru85 2.18", "C116": "O115 1.41, C117 1.49, C124 1.52, Ru89 2.11", "C117": "H128 1.09, C118 1.42, C116 1.49, Ru94 2.24", "C118": "O119 1.33, C117 1.42, C120 1.51, Ru94 2.27", "O119": "C118 1.33, Ru93 2.00", "F123": "C120 1.39", "H157": "H158 0.89, Ru97 1.73", "H158": "H157 0.89, Ru97 1.73"}, "bader_charges_e": {"Ru89": 0.15, "Ru90": 0.22, "Ru93": 0.3, "Ru94": 0.08, "Ru98": 0.1, "O115": -1.0, "C116": 0.42, "C117": -0.13, "C118": 0.62, "O119": -1.07, "F123": -0.67, "H157": 0.0, "H158": 0.0, "sum over the atoms from the gas": 0.0}, "work_function_eV": 5.47, "dipole_e_Å": -0.32, "other_bonds_since_the_reactants": "Ru97–H157 and Ru97–H158 formed, and Ru96–C132 parted"}, {"state": "the saddle", "is": "a saddle", "lengths_Å": {"H158–O119": 1.34, "H157–H158": 0.99, "H157–Ru93": 2.97, "O115–Ru85": 2.22, "O115–Ru90": 2.15, "C116–Ru89": 2.1, "C117–Ru94": 2.2, "C118–Ru94": 2.23, "O119–Ru93": 2.09, "F123–Ru98": 2.51}, "angles_deg": {"H157–H158–O119": 172, "Ru93–O119–H158": 82}, "imaginary_wavenumber_per_cm": 1151, "bonded_neighbours_Å": {"Ru85": "O115 2.22, 9 Ru at 2.58 to 2.75", "Ru89": "C116 2.10, 9 Ru at 2.53 to 2.72", "Ru90": "O115 2.15, 9 Ru at 2.55 to 2.75", "Ru93": "O119 2.09, 9 Ru at 2.54 to 2.72", "Ru94": "C117 2.20, C118 2.23, 9 Ru at 2.67 to 2.76", "Ru98": "9 Ru at 2.53 to 2.72", "O115": "C116 1.41, Ru90 2.15, Ru85 2.22", "C116": "O115 1.41, C117 1.49, C124 1.52, Ru89 2.10", "C117": "H128 1.09, C118 1.43, C116 1.49, Ru94 2.20", "C118": "O119 1.38, C117 1.43, C120 1.51, Ru94 2.23", "O119": "C118 1.38, Ru93 2.09", "F123": "C120 1.39", "H157": "H158 0.99, Ru97 1.73", "H158": "H157 0.99"}, "bader_charges_e": {"Ru85": 0.19, "Ru89": 0.15, "Ru90": 0.22, "Ru93": 0.23, "Ru94": 0.09, "Ru98": 0.09, "O115": -1.0, "C116": 0.43, "C117": -0.11, "C118": 0.49, "O119": -1.06, "F123": -0.67, "H157": -0.27}, "work_function_eV": 5.48, "dipole_e_Å": -0.34, "other_bonds_since_the_reactants": "Ru97–H157 formed, and Ru96–C132 parted"}, {"state": "the path's end", "is": "a minimum", "lengths_Å": {"H158–O119": 0.98, "H157–H158": 1.79, "H157–Ru93": 3.02, "O115–Ru85": 2.19, "O115–Ru90": 2.16, "C116–Ru89": 2.11, "C117–Ru94": 2.19, "C118–Ru94": 2.15, "O119–Ru93": 2.18, "F123–Ru98": 2.61}, "bonded_neighbours_Å": {"Ru85": "O115 2.19, 9 Ru at 2.58 to 2.75", "Ru89": "C116 2.11, 9 Ru at 2.54 to 2.72", "Ru90": "O115 2.16, 9 Ru at 2.54 to 2.75", "Ru93": "O119 2.18, 9 Ru at 2.55 to 2.70", "Ru94": "C118 2.15, C117 2.19, 9 Ru at 2.68 to 2.78", "Ru98": "9 Ru at 2.54 to 2.70", "O115": "C116 1.41, Ru90 2.16, Ru85 2.19", "C116": "O115 1.41, C117 1.49, C124 1.52, Ru89 2.11", "C117": "H128 1.09, C118 1.42, C116 1.49, Ru94 2.19", "C118": "O119 1.42, C117 1.42, C120 1.50, Ru94 2.15", "O119": "H158 0.98, C118 1.42, Ru93 2.18", "F123": "C120 1.38", "H157": "Ru97 1.63", "H158": "O119 0.98"}, "bader_charges_e": {"Ru89": 0.15, "Ru90": 0.22, "Ru93": 0.18, "Ru94": 0.11, "Ru98": 0.08, "O115": -1.0, "C116": 0.42, "C117": -0.1, "C118": 0.37, "O119": -1.09, "F123": -0.68, "H158": 0.62}, "work_function_eV": 5.43, "dipole_e_Å": -0.29, "other_bonds_since_the_reactants": "Ru97–H157 formed"}, {"state": "the surface after the step", "is": "a minimum", "lengths_Å": {"H157–Ru93": 1.85}, "bonded_neighbours_Å": {"Ru85": "9 Ru at 2.53 to 2.72", "Ru89": "9 Ru at 2.56 to 2.74", "Ru90": "9 Ru at 2.53 to 2.74", "Ru93": "H157 1.85, 9 Ru at 2.55 to 2.71", "Ru94": "9 Ru at 2.56 to 2.68", "Ru98": "H157 1.85, 9 Ru at 2.55 to 2.71", "H157": "Ru93 1.85, Ru98 1.85, Ru97 1.96"}, "bader_charges_e": {"Ru85": 0.02, "Ru89": -0.04, "Ru90": 0.01, "Ru93": 0.07, "Ru94": -0.03, "Ru98": 0.06, "H157": -0.26}, "work_function_eV": 5.33, "dipole_e_Å": -0.18, "other_bonds_since_the_reactants": "Ru97–H157 and Ru98–H157 formed"}, {"state": "the leaving gas", "is": "a molecule of C₅H₂O₂F₆", "lengths_Å": {"H158–O119": 1.01}, "bonded_neighbours_Å": {"O115": "C116 1.23", "C116": "O115 1.23, C117 1.43, C124 1.54", "C117": "H128 1.08, C118 1.36, C116 1.43", "C118": "O119 1.31, C117 1.36, C120 1.52", "O119": "H158 1.01, C118 1.31", "F123": "C120 1.34", "H158": "O119 1.01"}, "bader_charges_e": {"O115": -1.15, "C116": 1.0, "C117": 0.01, "O119": -1.16, "F123": -0.66, "H158": 0.65}, "homo_lumo_gap_eV": {"r²SCAN+rVV10": 3.76}}], "vibrations_at_its_top": {"method": "r²SCAN+rVV10, harmonic, with imaginary wavenumbers written as negative", "moving_atoms": "C5H3F6O2", "zero_point_energy_less_the_reactants_eV": 0.07, "wavenumbers_per_cm": [3118, 1720, 1490, 1431, 1265, 1262, 1247, 1181, 1180, 1155, 1119, 1054, 1029, 1006, 960, 886, 855, 804, 773, 713, 704, 675, 618, 579, 560, 525, 510, 487, 476, 452, 440, 400, 389, 356, 349, 279, 253, 224, 209, 173, 150, 111, 107, 101, 88, 70, 65, -1150]}, "positions_Å": {"the saddle": "Ru85 0.01 3.17 12.34; Ru89 1.37 5.45 12.22; Ru90 -1.31 5.42 12.30; Ru93 2.69 7.79 12.23; Ru94 0.03 7.81 12.50; Ru97 4.02 10.10 12.31; Ru98 1.32 10.14 12.27; O115 -0.31 4.60 14.02; C116 0.77 5.48 14.23; C117 0.29 6.86 14.47; C118 1.10 8.04 14.44; O119 2.47 7.99 14.29; C120 0.72 9.20 15.31; F121 1.24 9.09 16.53; F122 -0.59 9.40 15.43; F123 1.26 10.36 14.77; C124 1.72 4.90 15.27; F125 1.06 4.49 16.36; F126 2.38 3.80 14.79; F127 2.65 5.76 15.66; H128 -0.64 6.94 15.02; H157 3.75 9.91 14.01; H158 3.16 9.12 14.06", "the surface after the step": "Ru85 0.02 3.13 12.29; Ru89 1.34 5.45 12.30; Ru90 -1.30 5.46 12.29; Ru93 2.65 7.79 12.30; Ru94 0.00 7.77 12.30; Ru97 4.03 10.10 12.31; Ru98 1.33 10.08 12.30; H157 2.60 9.29 13.38"}}, {"sort": "the group's replacement by the co-reactant", "equation": "C₅HF₆O₂* + H₂ → Hhfac + H* (path 2 of 2)", "reacting_bonds": {"where_the_path's_search_began": "at a Ru atom bonded to nine Ru, for the first molecule that was tried", "bonds_to_form": ["H158–O115"], "bonds_to_break": ["H157–H158"], "pairs_that_the_search_drew_together": ["H157–Ru84"], "bonds_free_to_break_or_stay": ["O115–Ru85", "O115–Ru90", "C116–Ru89", "C117–Ru94", "C118–Ru94", "O119–Ru93", "F123–Ru98"]}, "outcome": "One saddle was found on the path.", "values": [{"quantity": "barrier, from the bound molecule to the highest saddle"}, {"quantity": "energy of the highest saddle, from the reactants apart", "eV": {"optB88-vdW": 0.32, "rev-vdW-DF2": 0.25, "RPBE": 0.57}}, {"quantity": "reaction energy with all the products on the surface, from the reactants apart", "eV": {"optB88-vdW": -0.46, "rev-vdW-DF2": -0.53, "RPBE": -0.32}}, {"quantity": "reaction energy with the by-product in the gas, from the reactants apart", "eV": {"r²SCAN+rVV10": 1.77, "optB88-vdW": 1.38, "RPBE": -1.86}}, {"quantity": "desorption energy of the by-product, which includes the surface's relaxation afterwards, with no barrier searched for"}], "states": [{"state": "the saddle", "is": "a saddle", "lengths_Å": {"H158–O115": 1.44, "H157–H158": 0.94, "H157–Ru84": 3.14, "O115–Ru85": 2.93, "O115–Ru90": 2.11, "C116–Ru89": 2.19, "C117–Ru94": 2.17, "C118–Ru94": 2.36, "O119–Ru93": 2.01, "F123–Ru98": 2.48}, "angles_deg": {"H157–H158–O115": 168, "Ru85–O115–H158": 33, "Ru90–O115–H158": 93}, "imaginary_wavenumber_per_cm": 811, "bonded_neighbours_Å": {"Ru84": "9 Ru at 2.54 to 2.77", "Ru85": "H157 1.72, H158 1.90, 9 Ru at 2.55 to 2.73", "Ru89": "C116 2.19, 9 Ru at 2.60 to 2.76", "Ru90": "O115 2.11, 9 Ru at 2.57 to 2.76", "Ru93": "O119 2.01, 9 Ru at 2.55 to 2.73", "Ru94": "C117 2.17, C118 2.36, 9 Ru at 2.63 to 2.76", "Ru98": "9 Ru at 2.53 to 2.71", "O115": "C116 1.40, Ru90 2.11", "C116": "O115 1.40, C117 1.48, C124 1.53, Ru89 2.19", "C117": "H128 1.08, C118 1.41, C116 1.48, Ru94 2.17", "C118": "O119 1.32, C117 1.41, C120 1.51, Ru94 2.36", "O119": "C118 1.32, Ru93 2.01", "F123": "C120 1.38", "H157": "H158 0.94, Ru85 1.72", "H158": "H157 0.94, Ru85 1.90"}, "bader_charges_e": {"Ru84": 0.04, "Ru85": 0.09, "Ru89": 0.12, "Ru90": 0.25, "Ru93": 0.28, "Ru94": 0.09, "Ru98": 0.09, "O115": -1.02, "C116": 0.43, "C117": -0.12, "C118": 0.65, "O119": -1.08, "F123": -0.68, "H157": -0.15, "H158": 0.29}, "work_function_eV": 5.52, "dipole_e_Å": -0.37}, {"state": "the path's end", "is": "a minimum", "lengths_Å": {"H158–O115": 0.97, "H157–H158": 3.02, "H157–Ru84": 1.94, "O115–Ru85": 3.02, "O115–Ru90": 2.21, "C116–Ru89": 2.16, "C117–Ru94": 2.18, "C118–Ru94": 2.34, "O119–Ru93": 2.01, "F123–Ru98": 2.48}, "bonded_neighbours_Å": {"Ru84": "H157 1.94, 9 Ru at 2.55 to 2.81", "Ru85": "H157 1.87, 9 Ru at 2.54 to 2.72", "Ru89": "C116 2.16, 9 Ru at 2.60 to 2.76", "Ru90": "O115 2.21, 9 Ru at 2.55 to 2.76", "Ru93": "O119 2.01, 9 Ru at 2.55 to 2.74", "Ru94": "C117 2.18, C118 2.34, 9 Ru at 2.65 to 2.76", "Ru98": "9 Ru at 2.53 to 2.71", "O115": "H158 0.97, C116 1.47, Ru90 2.21", "C116": "O115 1.47, C117 1.48, C124 1.52, Ru89 2.16", "C117": "H128 1.08, C118 1.41, C116 1.48, Ru94 2.18", "C118": "O119 1.32, C117 1.41, C120 1.51, Ru94 2.34", "O119": "C118 1.32, Ru93 2.01", "F123": "C120 1.38", "H157": "Ru80 1.81, Ru85 1.87, Ru84 1.94", "H158": "O115 0.97"}, "bader_charges_e": {"Ru84": 0.08, "Ru85": 0.09, "Ru89": 0.14, "Ru90": 0.19, "Ru93": 0.28, "Ru94": 0.09, "Ru98": 0.09, "O115": -1.09, "C116": 0.29, "C117": -0.11, "C118": 0.64, "O119": -1.08, "F123": -0.68, "H158": 0.62}, "work_function_eV": 5.38, "other_bonds_since_the_reactants": "Ru80–H157 and Ru85–H157 formed"}, {"state": "the surface after the step", "is": "a minimum", "lengths_Å": {"H157–Ru84": 1.88}, "bonded_neighbours_Å": {"Ru84": "H157 1.88, 9 Ru at 2.56 to 2.82", "Ru85": "H157 1.84, 9 Ru at 2.54 to 2.74", "Ru89": "9 Ru at 2.57 to 2.72", "Ru90": "9 Ru at 2.53 to 2.75", "Ru93": "9 Ru at 2.53 to 2.71", "Ru94": "9 Ru at 2.56 to 2.68", "Ru98": "9 Ru at 2.54 to 2.71", "H157": "Ru80 1.83, Ru85 1.84, Ru84 1.88"}, "bader_charges_e": {"Ru84": 0.07, "Ru85": 0.09, "Ru89": -0.03, "Ru90": 0.01, "Ru93": -0.01, "Ru94": -0.05, "Ru98": -0.02, "H157": -0.25}, "work_function_eV": 5.33, "dipole_e_Å": -0.18, "other_bonds_since_the_reactants": "Ru80–H157 and Ru85–H157 formed"}]}], "notes_on_the_results": {"doubts": ["The layer is crowded, in that its weakest molecule gains 0.7 eV less than a lone one in r²SCAN+rVV10. Any one molecule's loss can relieve that, so a fast loss may only thin the layer.", "The bound molecule has a bond far longer than in the gas (H–H, by 22%), so it's only loosely called whole."]}, "run_times": ["r²SCAN+rVV10 relaxation, with the learned potential PET-MAD choosing the steps, 8 runs (143 to 158 atoms): 447 to 2,230 s each on 16 vCPUs (AMD EPYC, Intel Xeon).", "r²SCAN+rVV10 single point, with a search for lower electronic states, 14 runs (143 to 158 atoms): 1,914 to 4,031 s each on 16 vCPUs (AMD EPYC, Intel Xeon).", "r²SCAN+rVV10 relaxation of a molecule in the DFT code, with the learned potential PET-MAD choosing the steps, 3 runs (2 to 15 atoms): 11 to 43 s each on 8 vCPUs (AMD EPYC, Intel Xeon).", "r²SCAN+rVV10 single point of a molecule in the DFT code, with a search for lower electronic states, 3 runs (2 to 15 atoms): 14 to 94 s each on 8 vCPUs (AMD EPYC, Intel Xeon).", "search for the step's paths with the learned potential PET-MAD and D3(BJ) (158 atoms): 5,411 s on 32 vCPUs (AMD EPYC).", "r²SCAN+rVV10 search for saddles and their ends in the DFT code, with the learned potential PET-MAD choosing the steps, 2 runs (158 atoms): 5,141 to 6,423 s each on 16 vCPUs (AMD EPYC).", "anneals by molecular dynamics, and relaxations with a learned potential, and not DFT, 2 runs (143 atoms): 30 to 55 s each on one shared H100.", "rev-vdW-DF2 single point of a molecule in the DFT code, with a search for lower electronic states, 3 runs (2 to 15 atoms): 11 to 74 s each on 8 vCPUs (AMD EPYC, Intel Xeon).", "optB88-vdW single point of a molecule in the DFT code, with a search for lower electronic states, 3 runs (2 to 15 atoms): 9 to 86 s each on 8 vCPUs (AMD EPYC, Intel Xeon).", "RPBE single point of a molecule in the DFT code, with a search for lower electronic states, 3 runs (2 to 15 atoms): 6 to 57 s each on 8 vCPUs (AMD EPYC, Intel Xeon).", "rev-vdW-DF2 single point, with a search for lower electronic states (156 atoms): 1,506 s on 16 vCPUs (AMD EPYC).", "optB88-vdW single point, with a search for lower electronic states (156 atoms): 1,592 s on 16 vCPUs (AMD EPYC).", "RPBE single point, with a search for lower electronic states (156 atoms): 1,472 s on 16 vCPUs (AMD EPYC).", "a run of the DFT code that needed more memory (158 atoms): 5,297 s on 16 vCPUs (Intel Xeon).", "rev-vdW-DF2 single points on 4 structures in the DFT code, with a search for lower electronic states (158 atoms): 1,825 s on 32 vCPUs (AMD EPYC).", "optB88-vdW single points on 4 structures in the DFT code, with a search for lower electronic states, 2 runs (158 atoms): 5,093 to 8,614 s each on 16 vCPUs (AMD EPYC, Intel Xeon).", "RPBE single points on 4 structures in the DFT code, with a search for lower electronic states, 2 runs (158 atoms): 4,599 to 5,417 s each on 16 vCPUs (AMD EPYC).", "rev-vdW-DF2 single points on 4 structures in the DFT code, with a search for lower electronic states (158 atoms): 8,579 s on 16 vCPUs (Intel Xeon).", "r²SCAN+rVV10 force constants by finite differences in the DFT code, 11 runs (143 to 158 atoms): 671 to 20,757 s each on 16 vCPUs (AMD EPYC, Intel Xeon).", "r²SCAN+rVV10 force constants by finite differences in the DFT code, 2 runs (2 to 15 atoms): 23 to 1,661 s each on 8 vCPUs (AMD EPYC, Intel Xeon)."]}